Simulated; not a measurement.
{"formula": "BaLa2Ta2N6", "space_group": "I4/mmm", "property": "phonon spectrum", "method": {"name": "harmonic phonons by finite displacements in r²SCAN", "program": "The DFT code for the forces and phonopy 4.13 for the interpolation, with our own scripts for the force constants and sums", "known_error": "In our tests on crystals that r²SCAN makes metals without moments, the entropy at 298 K was typically 2% from the measured one and at worst 13% too low (13 crystals), the highest optical frequency at Γ, without any longitudinal shift, typically 4% and at worst 14% (14), and the zone's boundary wasn't tested."}, "notes": ["The force constants are from frozen waves at 10 distinct wavevectors, on a superlattice that is at least 11 Å across. The softest waves were calculated again with more k-points.", "The electrons are smeared by 0.15 eV, which weakens any anomaly that comes from the Fermi surface.", "The sums over the modes are given whether or not the crystal survives to each temperature, and leave out anharmonicity, thermal expansion and the electrons' part.", "The k-points can move a metal's low modes far: in our tests a denser mesh raised one by half in one metal, and made a large imaginary one real in another.", "An instability that the Fermi surface causes between the calculated wavevectors could be missed, as could a weak one to a uniform strain.", "The Debye temperature is that of a Debye spectrum with the same mean frequency, and can lie far from the usual one, which rests on the sound waves.", "The dispersion's lines are in the reciprocal axes of the conventional cell, and run from Γ up to the wave that doubles the primitive cell.", "Wavevectors q are in the reciprocal axes of the conventional cell.", "The values leave out spin–orbit coupling."], "caution": "Some of these results are doubtful; see the notes after them.", "values": {"has_imaginary_modes": false, "highest_frequency_cm-1": 889, "optical_frequencies_at_gamma_cm-1": [64, 64, 93, 93, 125, 130, 131, 131, 135, 135, 158, 163, 189, 189, 198, 198, 271, 271, 300, 307, 307, 321, 405, 462, 583, 583, 583, 583, 792, 796], "frequencies_at_zone_boundary_cm-1": {"q = (1/2, 1/2, 0)": [28, 37, 91, 92, 94, 94, 102, 113, 122, 130, 136, 157, 159, 178, 179, 188, 202, 260, 265, 272, 276, 364, 366, 385, 387, 490, 492, 531, 549, 692, 694, 889, 889], "q = (0, 0, 1)": [39, 39, 45, 45, 66, 90, 94, 94, 133, 133, 134, 134, 156, 164, 174, 190, 190, 196, 196, 274, 274, 296, 305, 305, 324, 441, 454, 583, 583, 583, 583, 790, 798], "q = (1/2, 0, 1/2)": [52, 80, 92, 93, 100, 105, 105, 110, 116, 116, 132, 147, 152, 182, 190, 229, 249, 283, 283, 359, 362, 402, 408, 411, 419, 438, 473, 523, 527, 693, 694, 839, 841]}, "dispersion_cm-1": {"(ζ, 0, 0)": {"ζ = 0": [0, 0, 0, 64, 64, 93, 93, 125, 130, 131, 131, 135, 135, 158, 163, 189, 189, 198, 198, 271, 271, 300, 307, 307, 321, 405, 462, 583, 583, 583, 583, 792, 796], "ζ = 1/2": [56, 73, 93, 97, 98, 105, 105, 111, 116, 116, 135, 141, 154, 182, 190, 229, 249, 283, 283, 360, 362, 402, 408, 411, 419, 438, 473, 523, 527, 693, 694, 839, 841], "ζ = 1": [39, 39, 45, 45, 66, 90, 94, 94, 133, 133, 134, 134, 156, 164, 174, 190, 190, 196, 196, 274, 274, 296, 305, 305, 324, 441, 454, 583, 583, 583, 583, 790, 798]}, "(ζ, ζ, 0)": {"ζ = 0": [0, 0, 0, 64, 64, 93, 93, 125, 130, 131, 131, 135, 135, 158, 163, 189, 189, 198, 198, 271, 271, 300, 307, 307, 321, 405, 462, 583, 583, 583, 583, 792, 796], "ζ = 1/4": [63, 77, 84, 95, 100, 103, 106, 109, 114, 118, 130, 136, 167, 180, 194, 219, 227, 251, 255, 266, 296, 341, 360, 391, 418, 476, 509, 573, 573, 661, 712, 834, 840], "ζ = 1/2": [28, 37, 91, 92, 94, 94, 102, 113, 122, 130, 136, 157, 159, 178, 179, 188, 202, 260, 265, 272, 276, 364, 366, 385, 387, 490, 492, 531, 549, 692, 694, 889, 889]}, "(0, 0, ζ)": {"ζ = 0": [0, 0, 0, 64, 64, 93, 93, 125, 130, 131, 131, 135, 135, 158, 163, 189, 189, 198, 198, 271, 271, 300, 307, 307, 321, 405, 462, 583, 583, 583, 583, 792, 796], "ζ = 1/2": [22, 22, 39, 58, 58, 94, 94, 111, 132, 132, 135, 135, 146, 163, 168, 189, 189, 197, 197, 272, 272, 298, 306, 306, 323, 423, 460, 583, 583, 583, 583, 789, 799], "ζ = 1": [39, 39, 45, 45, 66, 90, 94, 94, 133, 133, 134, 134, 156, 164, 174, 190, 190, 196, 196, 274, 274, 296, 305, 305, 324, 441, 454, 583, 583, 583, 583, 790, 798]}}, "density_of_states": {"bin_width_cm-1": 50, "percent_of_modes": [1, 17, 19, 9, 6, 10, 4, 8, 5, 2, 5, 3, 1, 4, 1, 1, 3, 2]}, "mean_frequency_cm-1": 301, "mean_frequency_by_element_cm-1": {"Ba": 107, "La": 127, "Ta": 172, "N": 433}, "debye_temperature_of_the_mean_frequency_K": 577, "widest_gap_cm-1": 75, "branch_groups": [{"branches": 31, "range_cm-1": [0, 714], "kinetic_energy_percent": {"N": 52, "La": 19, "Ta": 19}}, {"branches": 2, "range_cm-1": [789, 889], "kinetic_energy_percent": {"N": 98}}], "zero_point_energy_meV_per_atom": 55.9, "vibrational_free_energy_meV_per_atom": {"50 K": 56, "100 K": 53, "200 K": 39, "298 K": 17, "600 K": -89, "1000 K": -286}, "vibrational_entropy_J_per_K_mol_atoms": {"50 K": 2.5, "100 K": 8.1, "200 K": 17.9, "298 K": 25.4, "600 K": 40.9, "1000 K": 53.1}, "isochoric_heat_capacity_J_per_K_mol_atoms": {"50 K": 5.3, "100 K": 11.0, "200 K": 17.2, "298 K": 20.3, "600 K": 23.4, "1000 K": 24.4}, "isochoric_specific_heat_at_298_K_J_per_g_K": 0.259, "mean_on_site_force_constant_N_per_m": {"Ba": 100, "La": 157, "Ta": 453, "N": 193}, "rms_displacement_along_one_axis_at_298_K_Å": {"Ba": 0.076, "La": 0.071, "Ta": 0.059, "N": 0.107}, "rms_displacement_along_one_axis_at_0_K_Å": {"Ba": 0.035, "La": 0.033, "Ta": 0.027, "N": 0.064}, "rms_displacement_by_axis_at_298_K_Å": {"Ba": {"c": 0.078, "perpendicular to c": 0.074}, "La": {"c": 0.07, "perpendicular to c": 0.071}, "Ta": {"c": 0.06, "perpendicular to c": 0.058}, "N": {"c": 0.108, "perpendicular to c": 0.106}}}, "structure": {"cell": {"a": 4.103, "c": 21.107}, "sites": [["Ba", "2a", 0, 0, 0], ["La", "4e", 0, 0, 0.1812], ["Ta", "4e", 0, 0, 0.3895], ["N", "4e", 0, 0, 0.2997], ["N", "8g", 0, 0.5, 0.0963]], "relaxed_in": "r²SCAN", "starting_structure": "a calculated one, made by putting other elements into a structure from the Materials Project or the Crystallography Open Database and relaxing it with the learned potential PET-OMat"}, "ground_state": {"method": "r²SCAN", "program": "dft", "energy_above_hull_meV_per_atom": 25, "magnetic_order": "none"}, "notes_on_the_results": {"notes": ["The zone's boundary is listed only where a wave doubles the cell. The softest mode there has 79% of its kinetic energy on N and 12% on Ta. N moves furthest.", "It's calculated as a metal, without LO–TO splitting, so if the real crystal has a gap, the top of each band of modes may be too low.", "The remaining notes are on the crystal's structure and ground state.", "The ground state's bands, in r²SCAN, touch or overlap only slightly, and that functional can close a real gap."]}, "run_times": {"this_property": ["r²SCAN single point (11 atoms, 576 k-points): 23 s on 4 vCPUs (Intel Xeon).", "r²SCAN single point, 75 runs: from 7 s (11 atoms, 1,152 k-points) to 7.7 min (44 atoms, 144 k-points) on 16 vCPUs, summing to 2.4 h.", "phonopy, phonon spectrum and thermal properties from given force constants (11 atoms): 2 s on 4 vCPUs (AMD EPYC).", "phonopy, phonon density of states from given force constants (11 atoms): 2 s on 4 vCPUs (AMD EPYC).", "phonopy, phonon dispersion from given force constants (11 atoms): 2 s on 4 vCPUs (AMD EPYC).", "Together these used 38 vCPU-hours."]}}